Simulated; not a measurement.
{"formula": "LaOI", "space_group": "P4/nmm", "property": "relaxed structure and formation energy", "method": {"name": "r²SCAN+rVV10", "program": "dft", "known_error": "On layered crystals in our tests, it missed measured formation enthalpies by 0.08 eV per atom and volumes by 1.9% on average. Its competing phases and elements may have used any of our builds. Put on one zero, their energies agreed within 0.13 meV per atom in nine of ten, but about one magnetic run in fifty ended in another state."}, "notes": ["A learned potential took the relaxation's first steps, and DFT finished it. No distortion of lower symmetry was looked for, except any that an order of spins or orbitals brings, so the crystal may be unstable against one.", "The values with spin–orbit coupling rest on a further run, with no atom moved. All the others leave it out.", "The hull is built from a list of measured and predicted phases of these elements, in the same method. Most of those were relaxed by a learned potential and then loosely by DFT, which in a few left the potential's cell as it was.", "The formation energy is relative to double hcp La, O₂ molecules and solid I₂.", "Our list of phases has no other structure of this formula, so none was compared.", "The gap in r²SCAN+rVV10 is typically 20 to 30% too narrow, by our tests.", "With spin–orbit coupling a gap in r²SCAN+rVV10 is usually too narrow, so it needn't be nearer the real one than the gap without."], "structure": {"origin_choice": 2, "cell": {"a": 4.153, "c": 9.135}, "sites": [["La", "2c", 0.25, 0.25, 0.1297], ["O", "2a", 0.75, 0.25, 0], ["I", "2c", 0.25, 0.25, 0.666]], "relaxed_in": "r²SCAN+rVV10", "before_relaxation": {"source": "a measured one from the Crystallography Open Database", "space_group": "P4/nmm", "origin_choice": 2, "cell": {"a": 4.144, "c": 9.126}, "sites": [["La", "2c", 0.25, 0.25, 0.135], ["O", "2a", 0.75, 0.25, 0], ["I", "2c", 0.25, 0.25, 0.66]]}}, "values": {"formation_energy_eV_per_atom": -3.103, "energy_above_hull_meV_per_atom": 0, "cohesive_energy_eV_per_atom": 5.95, "band_gap_eV": 3.73, "gap_is_direct": true, "least_direct_gap_eV": 3.73, "density_g_per_cm3": 5.94, "volume_Å3_per_atom": 26.26, "magnetic_order": "none", "formation_energy_with_spin_orbit_eV_per_atom": -3.095, "band_gap_with_spin_orbit_eV": 3.42, "least_direct_gap_with_spin_orbit_eV": 3.42, "dimensions_of_bonding": 2, "is_polar": false, "nearest_neighbours_Å": {"La–O": 2.39, "La–I": 3.48}, "neighbours": {"La": "4 O at 2.39 Å and 4 I at 3.48 Å [LaO₄I₄ square antiprism; 1 more I at 4.24 Å]", "O": "4 La at 2.39 Å", "I": "4 La at 3.48 Å"}, "shortest_distances_of_other_pairs_Å": {"La–La": 3.77}, "lowest_mixture_of_other_formulas": [{"formula": "La3O4I", "space_group": "P4/mmm", "share_of_atoms": 0.667, "formation_energy_eV_per_atom": -3.493, "structure_is_from": "Alexandria"}, {"formula": "LaI3", "space_group": "Cmcm", "share_of_atoms": 0.333, "formation_energy_eV_per_atom": -1.773, "structure_is_from": "the Materials Project"}], "energy_above_that_mixture_meV_per_atom": -183}, "measured": ["Measured at an unlisted temperature: a = 4.144 Å and c = 9.126 Å (Wyckoff, Crystal Structures, volume 1, 1963; COD 9009171). The relaxed volume is 0.5% larger. In the measured cell, the relaxed fractional coordinates put every atom within 0.06 Å of its measured place.", "The measured optical gap is 4.82 eV, at an unstated temperature, by diffuse reflectance, on a powder, taken here to be of the form with space group P4/nmm (Park and co-authors).", "Measured: volume 26.12 Å³/atom (diffraction)."], "notes_on_the_results": {"notes": ["Through its 4 O and 4 I, La shares faces with 4 La, edges with 4 La, and corners with 4 La.", "The strongest bonds, judged by their lengths, form layers, and the shortest contact between those is I–I at 4.22 Å.", "No moments survive from a start with parallel spins.", "The band gap is direct, at Γ."]}, "run_times": {"relaxation_and_ground_state": ["r²SCAN+rVV10 single point, 2 runs (6 atoms): 4 s (75 k-points) and 7 s (64 k-points, spin-polarised) on 4 vCPUs (AMD EPYC).", "r²SCAN+rVV10 relaxation, 2 runs (6 atoms): 8 s (64 k-points, 7 steps) and 9 s (256 k-points, 2 steps) on 4 vCPUs (AMD EPYC).", "r²SCAN+rVV10 single point with band energies, 2 runs (6 atoms, 64 k-points): 4 s (bands at 3 k-points) and 6 s (bands at 55 k-points) on 4 vCPUs (AMD EPYC).", "r²SCAN+rVV10+SOC single point with band energies (6 atoms, 75 k-points, bands at 10 k-points): 7 s on 4 vCPUs (AMD EPYC).", "r²SCAN+rVV10+SOC single point with band energies (6 atoms, 75 k-points, with a search for the band edges over many further k-points): 8 s on 16 vCPUs (AMD EPYC).", "Together these used 5.1 vCPU-minutes."]}}